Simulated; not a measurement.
{"formula": "C14H18O6", "space_group": "P-1", "property": "orbital make-up of the electronic states", "method": {"name": "r²SCAN+rVV10, with Löwdin's projections of the states", "program": "our DFT code", "known_error": "In our tests on 61 crystals, our DFT code and VASP agreed within 0.05 eV on a centre and 1 point on a share nine times in ten, but another choice of orbitals often changes a share by 10 to 60% of itself, and typically moves a centre by 0.1 eV, or by 0.3 for an early metal's d and 0.7 for a metal's p."}, "notes": ["Our DFT code projects the states on free atoms' orbitals, made orthogonal by Löwdin's method, and our own script averages over energy, so counts and shares are approximate.", "A shell's centre is the mean energy of the middle 80% of its filled states, over all its element's atoms, and its marks are the means around their 10% and 90% points. Its count includes its share of the bonds, so a formally empty shell has one too.", "Energies are from the valence-band top, and states are counted down to −12 eV. A shell may have gaps between its marks, so its centre is a mean and needn't be a level. Weight in a distant band can pull a mark far out, and the centre too.", "The shares of the highest filled and the lowest empty state are means over any states that are degenerate with them. Those within 0.3 eV can differ, since a flatter band nearby can outweigh that state.", "The rest of the states lies in shells that aren't named, such as most elements' outer s, or in no orbital, as between the atoms.", "The remaining notes are on the crystal's structure and ground state.", "In a crystal of molecules, the gap in r²SCAN+rVV10 was typically 35 to 45% narrower than by G₀W₀ in our tests."], "caution": "Some of these results are doubtful; see the notes after them.", "structure": {"cell": {"a": 4.705, "b": 6.625, "c": 10.78, "alpha": 84.29, "beta": 78.96, "gamma": 71.24}, "sites": [["C", "2i", 0.0162, 0.284, 0.2313], ["C", "2i", 0.0889, 0.9148, 0.3307], ["C", "2i", 0.2325, 0.0911, 0.2877], ["C", "2i", 0.2807, 0.7325, 0.4014], ["C", "2i", 0.2866, 0.6387, 0.9315], ["C", "2i", 0.3992, 0.7167, 0.0207], ["C", "2i", 0.3884, 0.4203, 0.911], ["H", "2i", 0.0343, 0.8518, 0.2516], ["H", "2i", 0.1292, 0.0246, 0.6054], ["H", "2i", 0.1295, 0.4038, 0.1954], ["H", "2i", 0.1831, 0.6432, 0.6976], ["H", "2i", 0.3024, 0.1406, 0.3677], ["H", "2i", 0.33, 0.4433, 0.4613], ["H", "2i", 0.3172, 0.8868, 0.0355], ["H", "2i", 0.3009, 0.3552, 0.8436], ["H", "2i", 0.4398, 0.0319, 0.2181], ["O", "2i", 0.0815, 0.787, 0.8692], ["O", "2i", 0.2103, 0.5556, 0.4042], ["O", "2i", 0.4818, 0.7478, 0.4549]], "relaxed_in": "r²SCAN+rVV10", "starting_structure": "a measured one from the Crystallography Open Database"}, "values": {"filled_shells": {"C 2p": {"electrons_per_atom": 2.7, "centre_eV": -5.72, "lower_mark_eV": -9.5, "upper_mark_eV": -2.3}, "H 1s": {"electrons_per_atom": 0.7, "centre_eV": -6.11, "lower_mark_eV": -10.4, "upper_mark_eV": -3.2}, "O 2p": {"electrons_per_atom": 4.5, "centre_eV": -5.18, "lower_mark_eV": -9.4, "upper_mark_eV": -2.3}}, "shares_within_0.3_eV_of_the_valence_band_top_percent": {"C 2p": 60, "O 2p": 35, "H 1s": 4, "the rest": 1}, "shares_within_0.3_eV_of_the_conduction_band_bottom_percent": {"C 2p": 66, "O 2p": 19, "H 1s": 7, "the rest": 8}, "shares_of_the_highest_filled_state_percent": {"C 2p": 63, "O 2p": 33, "H 1s": 3, "the rest": 1}, "shares_of_the_lowest_empty_state_percent": {"C 2p": 58, "O 2p": 25, "H 1s": 9, "the rest": 7}}, "ground_state": {"method": "r²SCAN+rVV10", "program": "our DFT code", "energy_above_hull_meV_per_atom": 161, "magnetic_order": "none"}, "notes_on_the_results": {"notes": ["What a shell has below the lowest energy that is counted, as in the 2s bands of N, O and F, is left out, so its count can be short. That limit may run through a band here, so the marks and centres of H 1s may depend on it.", "The remaining notes are on the crystal's structure and ground state.", "Its volume ends 9% smaller than in the measured structure from which it began. The calculation leaves out thermal and zero-point expansion."]}, "run_times": {"this_property": ["Our DFT code, r²SCAN+rVV10 single point with density of states (38 atoms, 72 k-points, 702-point k-mesh for the density of states): 58 s on 16 vCPUs (AMD EPYC)."]}}